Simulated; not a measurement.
{"material": "amorphous Y₀.₆Si₀.₄O₁.₇ on GaN", "family": "amorphous insulators on GaN and silicon carbide", "design": {"channel": "GaN", "host": "Y", "guest": "Si", "share": 0.4, "nitrogen": 0}, "what": "one periodic stack of amorphous Y₀.₆Si₀.₄O₁.₇ and GaN(0001), with two interfaces", "formula": "Ga120Y24H18N120O77Si16", "method": "Quenched from the melt with the learned potential PET-MAD, and partly relaxed in r²SCAN with the channel's inner planes held. The barriers use this stack's line-up, HSE06 edges for the channel, and dielectric-dependent PBE0 edges for the vibrating glass. The channel is two mirrored halves, whose backs are capped with hydrogen and face each other across a gap.", "check_against_measurements": {"summary": "Barriers for holes were compared with 18 photoemission values from three groups, mostly of simple oxides on GaN. A change of insulator within one group's values was 0.63 eV off, against 1.03 eV for predicting no change, but among the metal oxides alone it was hardly better than predicting no change. Barriers for electrons failed the same check (1.6 eV off, no better than no change), and oxynitrides, the interface's own dipole and the other properties are unchecked.", "properties": {"barrier for holes": {"bar": "missed, with an error in a change of 0.63 eV, where 0.5 was allowed and predicting no change gives 1.03", "least_change_taken_as_resolved": "0.65 eV"}}, "failed": {"barrier for electrons": "an error in a change of 1.63 eV, against a bar of 0.50 and 1.60 for predicting no change"}}, "known_limit": "Against 12 measured cases on GaN and SiC, ten of this method's conduction edges were within about 0.8 eV, as often high as low. MgO's was about 3 eV too low, and that of an oxide of Al and Ti 1.5 eV too high. So a change in the barrier for electrons between insulators was no better than predicting none.", "caveats": ["By our own rule, a cell is partly crystallised if its cations' strongest Bragg peak is over half a perfect crystal's. Glassy ones have 0.15 to 0.4 of it, and some lie between.", "The hybrid's gaps of these glasses can miss those of real films by about 2 eV either way. Silica's is 9.9 eV against a measured 8.9 (Afanas'ev and Stesmans, 2000), and MgO's barriers on GaN are 2.3 eV for holes and 0.1 for electrons, against a measured 1.2 and 2.8 (Supardan and colleagues, 2019)."], "quench_ps": 13.8, "partly_crystallised": false, "strongest_bragg_peak_of_the_cations": 0.174, "barriers_ev": {"electrons": 2.452, "holes": 1.301}, "r2scan_gap_at_one_k_point_ev": 2.421, "largest_force_left_ev_angstrom": 0.072, "structure_from_learned_potential": {"lattice_angstrom": [[9.567, 5.524, 0.0], [-9.567, 5.524, 0.0], [0.0, 0.0, 46.093]], "sites_fractional": [["Ga", 0.9909, 0.4931, 0.6101], ["Ga", 0.164, 0.8319, 0.6092], ["Ga", 0.9996, 0.9976, 0.6061], ["Ga", 0.1609, 0.3286, 0.6095], ["Ga", 0.3276, 0.6651, 0.6098], ["Ga", 0.3289, 0.1647, 0.6092], ["Ga", 0.4909, 0.4952, 0.6089], ["Ga", 0.6624, 0.8321, 0.602], ["Ga", 0.4935, 0.9968, 0.6068], ["Ga", 0.6606, 0.331, 0.6099], ["Ga", 0.8266, 0.6617, 0.6094], ["Ga", 0.8328, 0.1656, 0.6105], ["N", 0.1594, 0.6635, 0.5956], ["N", 0.3274, 0.9986, 0.5941], ["N", 0.165, 0.166, 0.5938], ["N", 0.3277, 0.4983, 0.5953], ["N", 0.4951, 0.8291, 0.5939], ["N", 0.4943, 0.3307, 0.5953], ["N", 0.661, 0.6636, 0.595], ["N", 0.8312, 0.998, 0.5947], ["N", 0.6652, 0.1652, 0.5954], ["N", 0.8267, 0.4971, 0.5952], ["N", 0.9938, 0.8259, 0.5951], ["N", 0.9951, 0.3297, 0.5948], ["Ga", 0.1652, 0.666, 0.553], ["Ga", 0.3319, 0.0001, 0.5522], ["Ga", 0.1677, 0.1679, 0.5521], ["Ga", 0.3322, 0.4997, 0.5529], ["Ga", 0.4977, 0.8324, 0.5514], ["Ga", 0.4993, 0.3324, 0.5528], ["Ga", 0.6662, 0.6647, 0.5518], ["Ga", 0.8345, 0.0018, 0.5516], ["Ga", 0.6674, 0.1673, 0.5529], ["Ga", 0.8329, 0.4992, 0.5529], ["Ga", 0.9995, 0.8315, 0.5525], ["Ga", 0.9997, 0.3332, 0.5528], ["N", 0.0, 0.5, 0.5385], ["N", 0.1667, 0.8333, 0.5385], ["N", 0.0, 0.0, 0.5385], ["N", 0.1667, 0.3333, 0.5385], ["N", 0.3333, 0.6667, 0.5385], ["N", 0.3333, 0.1667, 0.5385], ["N", 0.5, 0.5, 0.5385], ["N", 0.6667, 0.8333, 0.5385], ["N", 0.5, 0.0, 0.5385], ["N", 0.6667, 0.3333, 0.5385], ["N", 0.8333, 0.6667, 0.5385], ["N", 0.8333, 0.1667, 0.5385], ["Ga", 0.0, 0.5, 0.496], ["Ga", 0.1667, 0.8333, 0.496], ["Ga", 0.0, 0.0, 0.496], ["Ga", 0.1667, 0.3333, 0.496], ["Ga", 0.3333, 0.6667, 0.496], ["Ga", 0.3333, 0.1667, 0.496], ["Ga", 0.5, 0.5, 0.496], ["Ga", 0.6667, 0.8333, 0.496], ["Ga", 0.5, 0.0, 0.496], ["Ga", 0.6667, 0.3333, 0.496], ["Ga", 0.8333, 0.6667, 0.496], ["Ga", 0.8333, 0.1667, 0.496], ["N", 0.1667, 0.6667, 0.4821], ["N", 0.3333, 1.0, 0.4821], ["N", 0.1667, 0.1667, 0.4821], ["N", 0.3333, 0.5, 0.4821], ["N", 0.5, 0.8333, 0.4821], ["N", 0.5, 0.3333, 0.4821], ["N", 0.6667, 0.6667, 0.4821], ["N", 0.8333, 1.0, 0.4821], ["N", 0.6667, 0.1667, 0.4821], ["N", 0.8333, 0.5, 0.4821], ["N", 0.0, 0.8333, 0.4821], ["N", 1.0, 0.3333, 0.4821], ["Ga", 0.1667, 0.6667, 0.4397], ["Ga", 0.3333, 1.0, 0.4397], ["Ga", 0.1667, 0.1667, 0.4397], ["Ga", 0.3333, 0.5, 0.4397], ["Ga", 0.5, 0.8333, 0.4397], ["Ga", 0.5, 0.3333, 0.4397], ["Ga", 0.6667, 0.6667, 0.4397], ["Ga", 0.8333, 1.0, 0.4397], ["Ga", 0.6667, 0.1667, 0.4397], ["Ga", 0.8333, 0.5, 0.4397], ["Ga", 0.0, 0.8333, 0.4397], ["Ga", 1.0, 0.3333, 0.4397], ["N", 0.0, 0.5, 0.4258], ["N", 0.1667, 0.8333, 0.4258], ["N", 0.0, 0.0, 0.4258], ["N", 0.1667, 0.3333, 0.4258], ["N", 0.3333, 0.6667, 0.4258], ["N", 0.3333, 0.1667, 0.4258], ["N", 0.5, 0.5, 0.4258], ["N", 0.6667, 0.8333, 0.4258], ["N", 0.5, 0.0, 0.4258], ["N", 0.6667, 0.3333, 0.4258], ["N", 0.8333, 0.6667, 0.4258], ["N", 0.8333, 0.1667, 0.4258], ["Ga", 0.0, 0.5, 0.3833], ["Ga", 0.1667, 0.8333, 0.3833], ["Ga", 0.0, 0.0, 0.3833], ["Ga", 0.1667, 0.3333, 0.3833], ["Ga", 0.3333, 0.6667, 0.3833], ["Ga", 0.3333, 0.1667, 0.3833], ["Ga", 0.5, 0.5, 0.3833], ["Ga", 0.6667, 0.8333, 0.3833], ["Ga", 0.5, 0.0, 0.3833], ["Ga", 0.6667, 0.3333, 0.3833], ["Ga", 0.8333, 0.6667, 0.3833], ["Ga", 0.8333, 0.1667, 0.3833], ["N", 0.1667, 0.6667, 0.3694], ["N", 0.3333, 1.0, 0.3694], ["N", 0.1667, 0.1667, 0.3694], ["N", 0.3333, 0.5, 0.3694], ["N", 0.5, 0.8333, 0.3694], ["N", 0.5, 0.3333, 0.3694], ["N", 0.6667, 0.6667, 0.3694], ["N", 0.8333, 1.0, 0.3694], ["N", 0.6667, 0.1667, 0.3694], ["N", 0.8333, 0.5, 0.3694], ["N", 0.0, 0.8333, 0.3694], ["N", 1.0, 0.3333, 0.3694], ["H", 0.3333, 1.0, 0.3473], ["H", 0.1667, 0.1667, 0.3473], ["H", 0.3333, 0.5, 0.3473], ["H", 0.5, 0.8333, 0.3473], ["H", 0.6667, 0.6667, 0.3473], ["H", 0.6667, 0.1667, 0.3473], ["H", 0.8333, 0.5, 0.3473], ["H", 0.0, 0.8333, 0.3473], ["H", 1.0, 0.3333, 0.3473], ["Ga", 0.0099, 0.4989, 0.9974], ["Ga", 0.1698, 0.837, 0.9993], ["Ga", 0.0035, 0.0022, 0.9984], ["Ga", 0.1728, 0.3314, 0.0012], ["Ga", 0.3402, 0.6689, 0.0003], ["Ga", 0.3416, 0.1702, 0.0032], ["Ga", 0.5041, 0.4991, 0.9999], ["Ga", 0.6696, 0.8367, 0.9999], ["Ga", 0.5007, 0.0017, 0.0028], ["Ga", 0.6768, 0.3355, 0.0027], ["Ga", 0.8398, 0.6705, 0.0002], ["Ga", 0.8314, 0.1623, 0.9987], ["N", 0.1702, 0.668, 0.0126], ["N", 0.3343, 0.9998, 0.0151], ["N", 0.1711, 0.1656, 0.0141], ["N", 0.3398, 0.5011, 0.0145], ["N", 0.5029, 0.8339, 0.0146], ["N", 0.5085, 0.3383, 0.0157], ["N", 0.669, 0.6684, 0.0129], ["N", 0.8367, 0.0001, 0.0137], ["N", 0.6698, 0.1665, 0.0153], ["N", 0.8464, 0.5047, 0.013], ["N", 0.005, 0.8383, 0.0139], ["N", 0.0008, 0.33, 0.0124], ["Ga", 0.1667, 0.6667, 0.0555], ["Ga", 0.3329, 0.9993, 0.057], ["Ga", 0.1664, 0.1659, 0.0565], ["Ga", 0.3347, 0.5004, 0.0565], ["Ga", 0.5004, 0.8328, 0.0566], ["Ga", 0.5013, 0.3347, 0.0572], ["Ga", 0.6668, 0.6669, 0.0559], ["Ga", 0.8341, 0.0002, 0.0559], ["Ga", 0.6675, 0.1666, 0.057], ["Ga", 0.8362, 0.5014, 0.056], ["Ga", 0.0011, 0.8348, 0.056], ["Ga", 0.9994, 0.3329, 0.0556], ["N", 0.0, 0.5, 0.0702], ["N", 0.1667, 0.8333, 0.0702], ["N", 0.0, 0.0, 0.0702], ["N", 0.1667, 0.3333, 0.0702], ["N", 0.3333, 0.6667, 0.0702], ["N", 0.3333, 0.1667, 0.0702], ["N", 0.5, 0.5, 0.0702], ["N", 0.6667, 0.8333, 0.0702], ["N", 0.5, 0.0, 0.0702], ["N", 0.6667, 0.3333, 0.0702], ["N", 0.8333, 0.6667, 0.0702], ["N", 0.8333, 0.1667, 0.0702], ["Ga", 0.0, 0.5, 0.1127], ["Ga", 0.1667, 0.8333, 0.1127], ["Ga", 0.0, 0.0, 0.1127], ["Ga", 0.1667, 0.3333, 0.1127], ["Ga", 0.3333, 0.6667, 0.1127], ["Ga", 0.3333, 0.1667, 0.1127], ["Ga", 0.5, 0.5, 0.1127], ["Ga", 0.6667, 0.8333, 0.1127], ["Ga", 0.5, 0.0, 0.1127], ["Ga", 0.6667, 0.3333, 0.1127], ["Ga", 0.8333, 0.6667, 0.1127], ["Ga", 0.8333, 0.1667, 0.1127], ["N", 0.1667, 0.6667, 0.1266], ["N", 0.3333, 1.0, 0.1266], ["N", 0.1667, 0.1667, 0.1266], ["N", 0.3333, 0.5, 0.1266], ["N", 0.5, 0.8333, 0.1266], ["N", 0.5, 0.3333, 0.1266], ["N", 0.6667, 0.6667, 0.1266], ["N", 0.8333, 1.0, 0.1266], ["N", 0.6667, 0.1667, 0.1266], ["N", 0.8333, 0.5, 0.1266], ["N", 0.0, 0.8333, 0.1266], ["N", 1.0, 0.3333, 0.1266], ["Ga", 0.1667, 0.6667, 0.169], ["Ga", 0.3333, 1.0, 0.169], ["Ga", 0.1667, 0.1667, 0.169], ["Ga", 0.3333, 0.5, 0.169], ["Ga", 0.5, 0.8333, 0.169], ["Ga", 0.5, 0.3333, 0.169], ["Ga", 0.6667, 0.6667, 0.169], ["Ga", 0.8333, 1.0, 0.169], ["Ga", 0.6667, 0.1667, 0.169], ["Ga", 0.8333, 0.5, 0.169], ["Ga", 0.0, 0.8333, 0.169], ["Ga", 1.0, 0.3333, 0.169], ["N", 0.0, 0.5, 0.1829], ["N", 0.1667, 0.8333, 0.1829], ["N", 0.0, 0.0, 0.1829], ["N", 0.1667, 0.3333, 0.1829], ["N", 0.3333, 0.6667, 0.1829], ["N", 0.3333, 0.1667, 0.1829], ["N", 0.5, 0.5, 0.1829], ["N", 0.6667, 0.8333, 0.1829], ["N", 0.5, 0.0, 0.1829], ["N", 0.6667, 0.3333, 0.1829], ["N", 0.8333, 0.6667, 0.1829], ["N", 0.8333, 0.1667, 0.1829], ["Ga", 0.0, 0.5, 0.2254], ["Ga", 0.1667, 0.8333, 0.2254], ["Ga", 0.0, 0.0, 0.2254], ["Ga", 0.1667, 0.3333, 0.2254], ["Ga", 0.3333, 0.6667, 0.2254], ["Ga", 0.3333, 0.1667, 0.2254], ["Ga", 0.5, 0.5, 0.2254], ["Ga", 0.6667, 0.8333, 0.2254], ["Ga", 0.5, 0.0, 0.2254], ["Ga", 0.6667, 0.3333, 0.2254], ["Ga", 0.8333, 0.6667, 0.2254], ["Ga", 0.8333, 0.1667, 0.2254], ["N", 0.1667, 0.6667, 0.2393], ["N", 0.3333, 1.0, 0.2393], ["N", 0.1667, 0.1667, 0.2393], ["N", 0.3333, 0.5, 0.2393], ["N", 0.5, 0.8333, 0.2393], ["N", 0.5, 0.3333, 0.2393], ["N", 0.6667, 0.6667, 0.2393], ["N", 0.8333, 1.0, 0.2393], ["N", 0.6667, 0.1667, 0.2393], ["N", 0.8333, 0.5, 0.2393], ["N", 0.0, 0.8333, 0.2393], ["N", 1.0, 0.3333, 0.2393], ["H", 0.3333, 1.0, 0.2614], ["H", 0.1667, 0.1667, 0.2614], ["H", 0.3333, 0.5, 0.2614], ["H", 0.5, 0.8333, 0.2614], ["H", 0.6667, 0.6667, 0.2614], ["H", 0.6667, 0.1667, 0.2614], ["H", 0.8333, 0.5, 0.2614], ["H", 0.0, 0.8333, 0.2614], ["H", 1.0, 0.3333, 0.2614], ["O", 0.8258, 0.1366, 0.65], ["Y", 0.6912, 0.0407, 0.8014], ["O", 0.5821, 0.9405, 0.6973], ["O", 0.9664, 0.4697, 0.6493], ["O", 0.7853, 0.2513, 0.8759], ["O", 0.0566, 0.5913, 0.8937], ["O", 0.6649, 0.2844, 0.7057], ["Si", 0.5355, 0.3321, 0.9515], ["O", 0.1086, 0.6582, 0.6915], ["Y", 0.1588, 0.494, 0.6734], ["O", 0.174, 0.87, 0.6498], ["O", 0.967, 0.1325, 0.9063], ["Si", 0.5934, 0.6561, 0.87], ["O", 0.895, 0.5842, 0.7262], ["O", 0.0538, 0.4945, 0.9549], ["O", 0.0534, 0.3238, 0.7062], ["O", 0.5321, 0.5532, 0.8981], ["Si", 0.2072, 0.4985, 0.9486], ["O", 0.3819, 0.1221, 0.7595], ["Y", 0.4987, 0.5784, 0.8038], ["Y", 0.0647, 0.24, 0.8178], ["O", 0.4845, 0.0072, 0.7904], ["O", 0.6484, 0.7638, 0.6692], ["Si", 0.0281, 0.046, 0.9255], ["O", 0.8447, 0.2631, 0.8149], ["Y", 0.157, 0.0186, 0.7431], ["Y", 0.7076, 0.7014, 0.9301], ["O", 0.7391, 0.8869, 0.7853], ["Y", 0.2212, 0.7361, 0.7801], ["O", 0.4203, 0.3132, 0.8656], ["O", 0.4132, 0.8126, 0.7442], ["Si", 0.8707, 0.3403, 0.8461], ["O", 0.508, 0.292, 0.9173], ["O", 0.7895, 0.5797, 0.9085], ["O", 0.2889, 0.2569, 0.7232], ["O", 0.5569, 0.9251, 0.8447], ["O", 0.6482, 0.3221, 0.6497], ["O", 0.6818, 0.5738, 0.7848], ["O", 0.089, 0.3539, 0.7784], ["O", 0.6768, 0.3435, 0.9629], ["Y", 0.2149, 0.3936, 0.7393], ["Y", 0.6456, 0.1371, 0.6703], ["Si", 0.1596, 0.0027, 0.6611], ["O", 0.1969, 0.1172, 0.9177], ["O", 0.7111, 0.8054, 0.8828], ["O", 0.7799, 0.1308, 0.9602], ["Y", 0.7431, 0.6526, 0.742], ["O", 0.8129, 0.449, 0.8452], ["Si", 0.6769, 0.8664, 0.6979], ["O", 0.0303, 0.3798, 0.8547], ["O", 0.3333, 0.6424, 0.9607], ["O", 0.9241, 0.8393, 0.7578], ["O", 0.6546, 0.5887, 0.8469], ["O", 0.1266, 0.0146, 0.6944], ["Si", 0.4195, 0.7721, 0.8404], ["Y", 0.4438, 0.2659, 0.6923], ["O", 0.0367, 0.7598, 0.8548], ["O", 0.2163, 0.4636, 0.9142], ["Y", 0.7333, 0.0208, 0.8771], ["Y", 0.8652, 0.6324, 0.8174], ["O", 0.4785, 0.9797, 0.6455], ["Si", 0.1453, 0.7345, 0.8742], ["O", 0.0011, 0.0361, 0.9598], ["O", 0.9165, 0.8501, 0.8161], ["O", 0.6078, 0.9894, 0.9148], ["O", 0.8367, 0.9685, 0.7034], ["O", 0.654, 0.8539, 0.959], ["O", 0.6456, 0.5389, 0.6965], ["Si", 0.4419, 0.689, 0.7344], ["O", 0.7861, 0.6373, 0.6497], ["Y", 0.0035, 0.7086, 0.9284], ["O", 0.9989, 0.5824, 0.7938], ["Y", 0.8191, 0.482, 0.6803], ["O", 0.4066, 0.1727, 0.818], ["O", 0.0246, 0.0, 0.6454], ["O", 0.8814, 0.0579, 0.8416], ["Y", 0.3375, 0.8429, 0.6794], ["O", 0.3269, 0.3665, 0.8162], ["O", 0.61, 0.7528, 0.7253], ["Si", 0.334, 0.2466, 0.8359], ["O", 0.737, 0.1675, 0.7614], ["O", 0.176, 0.8579, 0.9596], ["O", 0.2773, 0.7458, 0.856], ["O", 0.3927, 0.193, 0.9643], ["O", 0.3862, 0.7168, 0.8074], ["Y", 0.9198, 0.3842, 0.7683], ["O", 0.4983, 0.9885, 0.9626], ["Y", 0.9902, 0.9415, 0.859], ["Y", 0.6565, 0.4221, 0.8795], ["O", 0.1112, 0.563, 0.7444], ["O", 0.5013, 0.5011, 0.649], ["O", 0.1462, 0.3189, 0.6486], ["O", 0.1982, 0.3576, 0.9621], ["O", 0.4217, 0.5757, 0.7596], ["Y", 0.5373, 0.0643, 0.7393], ["O", 0.4658, 0.6586, 0.8528], ["O", 0.9538, 0.8852, 0.9119], ["O", 0.1546, 0.8147, 0.7384], ["O", 0.0294, 0.0773, 0.7821], ["O", 0.8509, 0.6952, 0.9614], ["Y", 0.9955, 0.1424, 0.6785], ["O", 0.3036, 0.1476, 0.6503], ["O", 0.4153, 0.0571, 0.6986], ["O", 0.2066, 0.8548, 0.8997], ["O", 0.1714, 0.1396, 0.845], ["O", 0.2155, 0.9247, 0.7943], ["Si", 0.0674, 0.6591, 0.725], ["Y", 0.3352, 0.0107, 0.932], ["Si", 0.8995, 0.9174, 0.7857], ["O", 0.5245, 0.4742, 0.9585], ["Si", 0.6407, 0.6125, 0.666], ["O", 0.3381, 0.5933, 0.7085], ["Y", 0.3316, 0.3415, 0.907], ["Si", 0.3704, 0.0584, 0.7921], ["O", 0.3152, 0.677, 0.6487], ["Y", 0.9941, 0.3659, 0.9026], ["Si", 0.6395, 0.993, 0.9486]]}, "structure_after_r2scan": {"lattice_angstrom": [[9.567, 5.524, 0.0], [-9.567, 5.524, 0.0], [0.0, 0.0, 46.093]], "sites_fractional": [["Ga", 0.9918, 0.494, 0.6101], ["Ga", 0.1647, 0.833, 0.609], ["Ga", 0.9998, 0.9984, 0.606], ["Ga", 0.1615, 0.3295, 0.6095], ["Ga", 0.3285, 0.6663, 0.6099], ["Ga", 0.3295, 0.1654, 0.6093], ["Ga", 0.4917, 0.4961, 0.6088], ["Ga", 0.663, 0.8328, 0.6028], ["Ga", 0.4944, 0.9981, 0.6071], ["Ga", 0.6614, 0.3318, 0.6101], ["Ga", 0.8273, 0.6625, 0.6092], ["Ga", 0.8334, 0.1666, 0.6105], ["N", 0.1601, 0.6647, 0.5956], ["N", 0.3282, 0.9996, 0.594], ["N", 0.1658, 0.1667, 0.5938], ["N", 0.3284, 0.4994, 0.5953], ["N", 0.4959, 0.8305, 0.5941], ["N", 0.4949, 0.3313, 0.5953], ["N", 0.6618, 0.6646, 0.5949], ["N", 0.8317, 0.9987, 0.5947], ["N", 0.6659, 0.1661, 0.5954], ["N", 0.8274, 0.498, 0.5952], ["N", 0.9945, 0.827, 0.5949], ["N", 0.9959, 0.3307, 0.5947], ["Ga", 0.1651, 0.6661, 0.5532], ["Ga", 0.3322, 0.0003, 0.5523], ["Ga", 0.1679, 0.1682, 0.5522], ["Ga", 0.3322, 0.4998, 0.553], ["Ga", 0.4979, 0.8326, 0.5517], ["Ga", 0.4994, 0.3325, 0.5529], ["Ga", 0.6663, 0.6651, 0.5519], ["Ga", 0.8343, 0.0018, 0.5518], ["Ga", 0.6675, 0.1675, 0.5531], ["Ga", 0.8329, 0.4993, 0.553], ["Ga", 0.9996, 0.8317, 0.5525], ["Ga", 0.9997, 0.3333, 0.5529], ["N", 0.0, 0.5, 0.5385], ["N", 0.1667, 0.8333, 0.5385], ["N", 0.0, 0.0, 0.5385], ["N", 0.1667, 0.3333, 0.5385], ["N", 0.3333, 0.6667, 0.5385], ["N", 0.3333, 0.1667, 0.5385], ["N", 0.5, 0.5, 0.5385], ["N", 0.6667, 0.8333, 0.5385], ["N", 0.5, 0.0, 0.5385], ["N", 0.6667, 0.3333, 0.5385], ["N", 0.8333, 0.6667, 0.5385], ["N", 0.8333, 0.1667, 0.5385], ["Ga", 0.0, 0.5, 0.496], ["Ga", 0.1667, 0.8333, 0.496], ["Ga", 0.0, 0.0, 0.496], ["Ga", 0.1667, 0.3333, 0.496], ["Ga", 0.3333, 0.6667, 0.496], ["Ga", 0.3333, 0.1667, 0.496], ["Ga", 0.5, 0.5, 0.496], ["Ga", 0.6667, 0.8333, 0.496], ["Ga", 0.5, 0.0, 0.496], ["Ga", 0.6667, 0.3333, 0.496], ["Ga", 0.8333, 0.6667, 0.496], ["Ga", 0.8333, 0.1667, 0.496], ["N", 0.1667, 0.6667, 0.4821], ["N", 0.3333, 1.0, 0.4821], ["N", 0.1667, 0.1667, 0.4821], ["N", 0.3333, 0.5, 0.4821], ["N", 0.5, 0.8333, 0.4821], ["N", 0.5, 0.3333, 0.4821], ["N", 0.6667, 0.6667, 0.4821], ["N", 0.8333, 1.0, 0.4821], ["N", 0.6667, 0.1667, 0.4821], ["N", 0.8333, 0.5, 0.4821], ["N", 0.0, 0.8333, 0.4821], ["N", 1.0, 0.3333, 0.4821], ["Ga", 0.1667, 0.6667, 0.4397], ["Ga", 0.3333, 1.0, 0.4397], ["Ga", 0.1667, 0.1667, 0.4397], ["Ga", 0.3333, 0.5, 0.4397], ["Ga", 0.5, 0.8333, 0.4397], ["Ga", 0.5, 0.3333, 0.4397], ["Ga", 0.6667, 0.6667, 0.4397], ["Ga", 0.8333, 1.0, 0.4397], ["Ga", 0.6667, 0.1667, 0.4397], ["Ga", 0.8333, 0.5, 0.4397], ["Ga", 0.0, 0.8333, 0.4397], ["Ga", 1.0, 0.3333, 0.4397], ["N", 0.0, 0.5, 0.4258], ["N", 0.1667, 0.8333, 0.4258], ["N", 0.0, 0.0, 0.4258], ["N", 0.1667, 0.3333, 0.4258], ["N", 0.3333, 0.6667, 0.4258], ["N", 0.3333, 0.1667, 0.4258], ["N", 0.5, 0.5, 0.4258], ["N", 0.6667, 0.8333, 0.4258], ["N", 0.5, 0.0, 0.4258], ["N", 0.6667, 0.3333, 0.4258], ["N", 0.8333, 0.6667, 0.4258], ["N", 0.8333, 0.1667, 0.4258], ["Ga", 0.0, 0.5, 0.3833], ["Ga", 0.1667, 0.8333, 0.3833], ["Ga", 0.0, 0.0, 0.3833], ["Ga", 0.1667, 0.3333, 0.3833], ["Ga", 0.3333, 0.6667, 0.3833], ["Ga", 0.3333, 0.1667, 0.3833], ["Ga", 0.5, 0.5, 0.3833], ["Ga", 0.6667, 0.8333, 0.3833], ["Ga", 0.5, 0.0, 0.3833], ["Ga", 0.6667, 0.3333, 0.3833], ["Ga", 0.8333, 0.6667, 0.3833], ["Ga", 0.8333, 0.1667, 0.3833], ["N", 0.1667, 0.6667, 0.3694], ["N", 0.3333, 1.0, 0.3694], ["N", 0.1667, 0.1667, 0.3694], ["N", 0.3333, 0.5, 0.3694], ["N", 0.5, 0.8333, 0.3694], ["N", 0.5, 0.3333, 0.3694], ["N", 0.6667, 0.6667, 0.3694], ["N", 0.8333, 1.0, 0.3694], ["N", 0.6667, 0.1667, 0.3694], ["N", 0.8333, 0.5, 0.3694], ["N", 0.0, 0.8333, 0.3694], ["N", 1.0, 0.3333, 0.3694], ["H", 0.3333, 1.0, 0.3473], ["H", 0.1667, 0.1667, 0.3473], ["H", 0.3333, 0.5, 0.3473], ["H", 0.5, 0.8333, 0.3473], ["H", 0.6667, 0.6667, 0.3473], ["H", 0.6667, 0.1667, 0.3473], ["H", 0.8333, 0.5, 0.3473], ["H", 0.0, 0.8333, 0.3473], ["H", 1.0, 0.3333, 0.3473], ["Ga", 0.0097, 0.5, 0.9972], ["Ga", 0.1695, 0.8375, 0.9991], ["Ga", 0.0032, 0.0031, 0.9982], ["Ga", 0.1722, 0.3323, 0.0009], ["Ga", 0.3399, 0.6694, 0.0001], ["Ga", 0.3417, 0.1707, 0.0031], ["Ga", 0.5036, 0.499, 0.9997], ["Ga", 0.6695, 0.8368, 0.9999], ["Ga", 0.5009, 0.0019, 0.0023], ["Ga", 0.6768, 0.3362, 0.0028], ["Ga", 0.8398, 0.6712, 0.9999], ["Ga", 0.8311, 0.1624, 0.9986], ["N", 0.1703, 0.6686, 0.0127], ["N", 0.3349, 0.0004, 0.0149], ["N", 0.1714, 0.1667, 0.0139], ["N", 0.3397, 0.5016, 0.0144], ["N", 0.503, 0.8344, 0.0145], ["N", 0.5086, 0.3389, 0.0157], ["N", 0.6687, 0.6685, 0.0127], ["N", 0.8368, 0.0004, 0.0137], ["N", 0.6696, 0.1669, 0.0152], ["N", 0.8463, 0.5056, 0.0131], ["N", 0.0049, 0.8391, 0.0138], ["N", 0.0005, 0.3306, 0.0123], ["Ga", 0.1666, 0.6668, 0.0555], ["Ga", 0.333, 0.9993, 0.0568], ["Ga", 0.1664, 0.1661, 0.0563], ["Ga", 0.3347, 0.5004, 0.0563], ["Ga", 0.5003, 0.8329, 0.0565], ["Ga", 0.5012, 0.3348, 0.0572], ["Ga", 0.6666, 0.6669, 0.0557], ["Ga", 0.834, 0.0002, 0.0559], ["Ga", 0.6673, 0.1665, 0.0569], ["Ga", 0.8364, 0.5017, 0.0559], ["Ga", 0.001, 0.835, 0.0558], ["Ga", 0.9992, 0.3329, 0.0555], ["N", 0.0, 0.5, 0.0702], ["N", 0.1667, 0.8333, 0.0702], ["N", 0.0, 0.0, 0.0702], ["N", 0.1667, 0.3333, 0.0702], ["N", 0.3333, 0.6667, 0.0702], ["N", 0.3333, 0.1667, 0.0702], ["N", 0.5, 0.5, 0.0702], ["N", 0.6667, 0.8333, 0.0702], ["N", 0.5, 0.0, 0.0702], ["N", 0.6667, 0.3333, 0.0702], ["N", 0.8333, 0.6667, 0.0702], ["N", 0.8333, 0.1667, 0.0702], ["Ga", 0.0, 0.5, 0.1127], ["Ga", 0.1667, 0.8333, 0.1127], ["Ga", 0.0, 0.0, 0.1127], ["Ga", 0.1667, 0.3333, 0.1127], ["Ga", 0.3333, 0.6667, 0.1127], ["Ga", 0.3333, 0.1667, 0.1127], ["Ga", 0.5, 0.5, 0.1127], ["Ga", 0.6667, 0.8333, 0.1127], ["Ga", 0.5, 0.0, 0.1127], ["Ga", 0.6667, 0.3333, 0.1127], ["Ga", 0.8333, 0.6667, 0.1127], ["Ga", 0.8333, 0.1667, 0.1127], ["N", 0.1667, 0.6667, 0.1266], ["N", 0.3333, 1.0, 0.1266], ["N", 0.1667, 0.1667, 0.1266], ["N", 0.3333, 0.5, 0.1266], ["N", 0.5, 0.8333, 0.1266], ["N", 0.5, 0.3333, 0.1266], ["N", 0.6667, 0.6667, 0.1266], ["N", 0.8333, 1.0, 0.1266], ["N", 0.6667, 0.1667, 0.1266], ["N", 0.8333, 0.5, 0.1266], ["N", 0.0, 0.8333, 0.1266], ["N", 1.0, 0.3333, 0.1266], ["Ga", 0.1667, 0.6667, 0.169], ["Ga", 0.3333, 1.0, 0.169], ["Ga", 0.1667, 0.1667, 0.169], ["Ga", 0.3333, 0.5, 0.169], ["Ga", 0.5, 0.8333, 0.169], ["Ga", 0.5, 0.3333, 0.169], ["Ga", 0.6667, 0.6667, 0.169], ["Ga", 0.8333, 1.0, 0.169], ["Ga", 0.6667, 0.1667, 0.169], ["Ga", 0.8333, 0.5, 0.169], ["Ga", 0.0, 0.8333, 0.169], ["Ga", 1.0, 0.3333, 0.169], ["N", 0.0, 0.5, 0.1829], ["N", 0.1667, 0.8333, 0.1829], ["N", 0.0, 0.0, 0.1829], ["N", 0.1667, 0.3333, 0.1829], ["N", 0.3333, 0.6667, 0.1829], ["N", 0.3333, 0.1667, 0.1829], ["N", 0.5, 0.5, 0.1829], ["N", 0.6667, 0.8333, 0.1829], ["N", 0.5, 0.0, 0.1829], ["N", 0.6667, 0.3333, 0.1829], ["N", 0.8333, 0.6667, 0.1829], ["N", 0.8333, 0.1667, 0.1829], ["Ga", 0.0, 0.5, 0.2254], ["Ga", 0.1667, 0.8333, 0.2254], ["Ga", 0.0, 0.0, 0.2254], ["Ga", 0.1667, 0.3333, 0.2254], ["Ga", 0.3333, 0.6667, 0.2254], ["Ga", 0.3333, 0.1667, 0.2254], ["Ga", 0.5, 0.5, 0.2254], ["Ga", 0.6667, 0.8333, 0.2254], ["Ga", 0.5, 0.0, 0.2254], ["Ga", 0.6667, 0.3333, 0.2254], ["Ga", 0.8333, 0.6667, 0.2254], ["Ga", 0.8333, 0.1667, 0.2254], ["N", 0.1667, 0.6667, 0.2393], ["N", 0.3333, 1.0, 0.2393], ["N", 0.1667, 0.1667, 0.2393], ["N", 0.3333, 0.5, 0.2393], ["N", 0.5, 0.8333, 0.2393], ["N", 0.5, 0.3333, 0.2393], ["N", 0.6667, 0.6667, 0.2393], ["N", 0.8333, 1.0, 0.2393], ["N", 0.6667, 0.1667, 0.2393], ["N", 0.8333, 0.5, 0.2393], ["N", 0.0, 0.8333, 0.2393], ["N", 1.0, 0.3333, 0.2393], ["H", 0.3333, 1.0, 0.2614], ["H", 0.1667, 0.1667, 0.2614], ["H", 0.3333, 0.5, 0.2614], ["H", 0.5, 0.8333, 0.2614], ["H", 0.6667, 0.6667, 0.2614], ["H", 0.6667, 0.1667, 0.2614], ["H", 0.8333, 0.5, 0.2614], ["H", 0.0, 0.8333, 0.2614], ["H", 1.0, 0.3333, 0.2614], ["O", 0.8271, 0.1394, 0.6499], ["Y", 0.6963, 0.0412, 0.8011], ["O", 0.5798, 0.9386, 0.6967], ["O", 0.9689, 0.4721, 0.6493], ["O", 0.7853, 0.2516, 0.8749], ["O", 0.0584, 0.5917, 0.893], ["O", 0.67, 0.2888, 0.7057], ["Si", 0.5359, 0.3322, 0.9516], ["O", 0.1113, 0.6617, 0.6913], ["Y", 0.1613, 0.4969, 0.6736], ["O", 0.1748, 0.8721, 0.6494], ["O", 0.9685, 0.134, 0.9058], ["Si", 0.5951, 0.6578, 0.8695], ["O", 0.8974, 0.5882, 0.7256], ["O", 0.0543, 0.4998, 0.9549], ["O", 0.0544, 0.3258, 0.7059], ["O", 0.5358, 0.558, 0.8981], ["Si", 0.2058, 0.5011, 0.9483], ["O", 0.3798, 0.1204, 0.7609], ["Y", 0.4984, 0.5747, 0.8038], ["Y", 0.0666, 0.2415, 0.8172], ["O", 0.4903, 0.0121, 0.7909], ["O", 0.6508, 0.7658, 0.6687], ["Si", 0.0293, 0.0483, 0.9254], ["O", 0.8432, 0.2656, 0.8139], ["Y", 0.1617, 0.0207, 0.7426], ["Y", 0.7146, 0.7082, 0.9292], ["O", 0.7449, 0.8901, 0.7839], ["Y", 0.2194, 0.7311, 0.7804], ["O", 0.4179, 0.3148, 0.8662], ["O", 0.4155, 0.813, 0.7448], ["Si", 0.8698, 0.3418, 0.8452], ["O", 0.5109, 0.294, 0.9173], ["O", 0.7926, 0.583, 0.9076], ["O", 0.2894, 0.2568, 0.7226], ["O", 0.5573, 0.925, 0.8442], ["O", 0.6497, 0.3223, 0.6497], ["O", 0.6836, 0.5771, 0.7843], ["O", 0.0875, 0.3535, 0.7778], ["O", 0.6772, 0.3446, 0.9631], ["Y", 0.2151, 0.3927, 0.7392], ["Y", 0.6482, 0.1392, 0.6711], ["Si", 0.1591, 0.0037, 0.6609], ["O", 0.1985, 0.1203, 0.918], ["O", 0.7164, 0.8082, 0.8813], ["O", 0.779, 0.1296, 0.9602], ["Y", 0.7464, 0.6568, 0.7419], ["O", 0.8124, 0.4507, 0.8447], ["Si", 0.6763, 0.8666, 0.6976], ["O", 0.0298, 0.3808, 0.8535], ["O", 0.3331, 0.6444, 0.9605], ["O", 0.93, 0.8415, 0.7572], ["O", 0.6523, 0.5873, 0.8462], ["O", 0.1263, 0.0127, 0.6942], ["Si", 0.4198, 0.7723, 0.84], ["Y", 0.4462, 0.2683, 0.6922], ["O", 0.0357, 0.761, 0.8547], ["O", 0.217, 0.4663, 0.914], ["Y", 0.7326, 0.0222, 0.8762], ["Y", 0.8659, 0.6338, 0.8169], ["O", 0.48, 0.9853, 0.6457], ["Si", 0.1453, 0.7359, 0.8737], ["O", 0.0003, 0.0384, 0.9597], ["O", 0.9188, 0.852, 0.8155], ["O", 0.6111, 0.9865, 0.9146], ["O", 0.8357, 0.9711, 0.7031], ["O", 0.6543, 0.8529, 0.9591], ["O", 0.647, 0.5403, 0.6962], ["Si", 0.4426, 0.689, 0.7346], ["O", 0.7871, 0.6379, 0.6493], ["Y", 0.0049, 0.7069, 0.9283], ["O", 0.9964, 0.5812, 0.7931], ["Y", 0.8211, 0.4839, 0.6804], ["O", 0.4048, 0.169, 0.8195], ["O", 0.0245, 0.0019, 0.6453], ["O", 0.8797, 0.0591, 0.8403], ["Y", 0.3387, 0.8463, 0.6795], ["O", 0.3261, 0.3632, 0.816], ["O", 0.6099, 0.7519, 0.7247], ["Si", 0.3319, 0.245, 0.8367], ["O", 0.7387, 0.1654, 0.7606], ["O", 0.1761, 0.8582, 0.9595], ["O", 0.2769, 0.7479, 0.8551], ["O", 0.3934, 0.1928, 0.9642], ["O", 0.3871, 0.715, 0.8071], ["Y", 0.918, 0.383, 0.7676], ["O", 0.4984, 0.9878, 0.9622], ["Y", 0.9861, 0.9406, 0.8587], ["Y", 0.6572, 0.4236, 0.8793], ["O", 0.1111, 0.5625, 0.7438], ["O", 0.5031, 0.5027, 0.6487], ["O", 0.1479, 0.3216, 0.6486], ["O", 0.1966, 0.36, 0.9618], ["O", 0.4212, 0.5744, 0.7595], ["Y", 0.5363, 0.0632, 0.7403], ["O", 0.4661, 0.6596, 0.8527], ["O", 0.955, 0.8869, 0.9121], ["O", 0.1589, 0.8161, 0.7384], ["O", 0.0353, 0.0796, 0.7816], ["O", 0.851, 0.6939, 0.9611], ["Y", 0.9968, 0.1448, 0.6787], ["O", 0.3034, 0.1488, 0.6502], ["O", 0.4176, 0.0606, 0.6992], ["O", 0.207, 0.8552, 0.8994], ["O", 0.1689, 0.1394, 0.8453], ["O", 0.2193, 0.9187, 0.7958], ["Si", 0.0696, 0.6613, 0.7248], ["Y", 0.334, 0.011, 0.9317], ["Si", 0.9047, 0.9202, 0.785], ["O", 0.5222, 0.4725, 0.9584], ["Si", 0.6425, 0.6138, 0.6658], ["O", 0.3391, 0.5952, 0.7085], ["Y", 0.3349, 0.3459, 0.9081], ["Si", 0.371, 0.0559, 0.7934], ["O", 0.3165, 0.6802, 0.6486], ["Y", 0.9967, 0.3661, 0.901], ["Si", 0.6398, 0.9914, 0.9484]]}, "definitions": "The barrier for holes is the channel's valence edge less the insulator's, and that for electrons is the insulator's conduction edge less the channel's. By our own rule, the glass's valence edge passes over one filled level for every 20 anions, which in oxides usually puts it 0.2 to 0.7 eV under the highest, and with nitrogen can put it further. Its conduction edge passes over up to as many empty levels that are spread over fewer than ten atoms.", "run_times": ["r²SCAN and HSE06 on the channel's crystal (4 atoms): 11 s on 16 vCPUs (Intel Xeon).", "melt, quench and vibrations of the glass with PET-MAD, 6 runs (108 atoms): 786 to 2,354 s each on 4 vCPUs (AMD EPYC, Intel Xeon).", "r²SCAN relaxation of the glass in the DFT code, 6 runs (108 atoms): 112 to 362 s each on 16 vCPUs (AMD EPYC, Intel Xeon).", "levels of the glass in the DFT code, once with HSE06 and twice with dielectric-dependent PBE0, 6 runs (108 atoms): 221 to 355 s each on 16 vCPUs (AMD EPYC, Intel Xeon).", "melt and quench of the insulator on the channel with PET-MAD, 10 runs (285 atoms): 1,086 to 1,793 s each on 16 vCPUs (AMD EPYC).", "r²SCAN relaxation of the stack in the DFT code, 10 runs (375 atoms): 290 to 603 s each on 16 vCPUs (AMD EPYC, Intel Xeon)."]}